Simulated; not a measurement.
{"formula": "LaMgIr", "space_group": "Pnma", "property": "relaxed structure and formation energy", "method": {"name": "r²SCAN", "program": "our DFT code", "known_error": "On alloys and other crystals with few anions or none in our tests, it missed measured formation enthalpies by 0.05 eV per atom and volumes by 1.5% on average. Its competing phases and elements may have used any of our builds. Put on one zero, their energies agreed within 0.13 meV per atom in nine of ten, but about one magnetic run in fifty ended in another state."}, "notes": ["A learned potential took the relaxation's first steps, and DFT finished it. No distortion of lower symmetry was looked for, except any that an order of spins or orbitals brings, so the crystal may be unstable against one.", "The values with spin–orbit coupling rest on a further run, with no atom moved. All the others leave it out. In our tests on six compounds, our DFT code and VASP differed by 0.01 eV per atom on average in the coupling's effect on the formation energy.", "The hull is built from a list of measured and predicted phases of these elements, in the same method. Most of those were relaxed by a learned potential and then loosely by DFT, which in a few left the potential's cell as it was.", "In our tests the cohesive energies of 22 transition metals missed by 0.4 eV per atom on average, and a compound carries its elements' errors in proportion.", "The states at the Fermi level are averaged over about 0.1 eV.", "The formation energy is relative to double hcp La, hcp Mg and fcc Ir."], "structure": {"cell": {"a": 7.289, "b": 4.203, "c": 8.774}, "sites": [["La", "4c", 0.0345, 0.25, 0.1797], ["Mg", "4c", 0.132, 0.25, 0.556], ["Ir", "4c", 0.2556, 0.25, 0.8712]], "relaxed_in": "r²SCAN", "before_relaxation": {"source": "a calculated one from the Open Quantum Materials Database", "space_group": "Pnma", "cell": {"a": 7.306, "b": 4.223, "c": 8.78}, "sites": [["La", "4c", 0.0353, 0.25, 0.1797], ["Mg", "4c", 0.1335, 0.25, 0.5569], ["Ir", "4c", 0.2544, 0.25, 0.8715]]}}, "values": {"formation_energy_eV_per_atom": -0.655, "energy_above_hull_meV_per_atom": 0, "cohesive_energy_eV_per_atom": 4.91, "band_gap_eV": 0.0, "states_at_fermi_level_per_eV_per_atom": 0.49, "unenhanced_sommerfeld_coefficient_mJ_per_K2_per_mol_of_atoms": 1.15, "density_g_per_cm3": 8.78, "volume_Å3_per_atom": 22.4, "magnetic_order": "none", "formation_energy_with_spin_orbit_eV_per_atom": -0.633, "band_gap_with_spin_orbit_eV": 0.0, "states_at_fermi_level_with_spin_orbit_per_eV_per_atom": 0.48, "dimensions_of_bonding": 3, "is_polar": false, "nearest_neighbours_Å": {"Mg–Ir": 2.78, "La–Ir": 3.01}, "neighbours": {"La": "5 Ir (2 at 3.01, 2 at 3.10 and 1 at 3.15 Å), 6 Mg at 3.36 to 3.59 Å and 4 La (2 at 3.82 and 2 at 3.85 Å)", "Mg": "4 Ir (2 at 2.78, 1 at 2.82 and 1 at 2.91 Å), 2 Mg at 3.01 Å and 6 La at 3.36 to 3.59 Å [distorted cuboctahedron]", "Ir": "4 Mg (2 at 2.78, 1 at 2.82 and 1 at 2.91 Å) and 5 La (2 at 3.01, 2 at 3.10 and 1 at 3.15 Å)"}, "lowest_mixture_of_other_formulas": [{"formula": "La2MgIr2", "space_group": "C2/c", "share_of_atoms": 0.556, "formation_energy_eV_per_atom": -0.684, "structure_is_from": "Alexandria"}, {"formula": "LaMg2Ir", "space_group": "Cmcm", "share_of_atoms": 0.444, "formation_energy_eV_per_atom": -0.497, "structure_is_from": "OQMD"}], "energy_above_that_mixture_meV_per_atom": -54}, "notes_on_the_results": {"notes": ["The relaxed crystal is itself among the listed phases, one from Alexandria.", "No lower state came from starting with parallel or opposed spins."]}, "run_times": {"relaxation_and_ground_state": ["The learned potential PET-MAD, first guess at the structure, which DFT may not use (12 atoms): 13 s on 4 vCPUs (AMD EPYC).", "Our DFT code, r²SCAN single point, 9 runs (12 atoms): from 11 s (112 k-points, light settings) to 43 s (112 k-points, spin-polarised, light settings) on 4 vCPUs (AMD EPYC), summing to 4.0 min.", "Our DFT code, r²SCAN single point, 3 runs (spin-polarised, light settings): from 10 s (12 atoms, 112 k-points) to 27 s (24 atoms, 72 k-points) on 16 vCPUs (AMD EPYC), summing to 63 s.", "Our DFT code, r²SCAN relaxation (12 atoms, 144 k-points, 6 steps): 17 s on 16 vCPUs (AMD EPYC).", "Our DFT code, r²SCAN single point with band energies (12 atoms, 168 k-points, bands at 177 k-points): 16 s on 16 vCPUs (AMD EPYC).", "Our DFT code, r²SCAN single point with density of states (12 atoms, 72 k-points, 576-point k-mesh for the density of states): 13 s on 16 vCPUs (AMD EPYC).", "Our DFT code, r²SCAN+SOC single point with density of states (12 atoms, 72 k-points, 576-point k-mesh for the density of states): 41 s on 16 vCPUs (AMD EPYC).", "Together these used 57 vCPU-minutes."]}}